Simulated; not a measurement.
{"material": "Ti₃AlC₂ on AlAs(001)", "family": "metallic compounds on III–V and II–VI semiconductors", "design": {"semiconductor": "AlAs", "face": "(001)", "contact": "Ti3AlC2"}, "name": "Ti₃AlC₂ on AlAs(001)", "semiconductor": "AlAs", "semiconductor_face": "(001)", "contact": "Ti3AlC2", "contact_structure": "MAX phase", "contact_space_group": "P6_3/mmc", "spin": "none, so any magnetic order is left out", "terminating_element": null, "segregated_element": null, "method": "Periodic cells of alternating semiconductor and contact, each with two interfaces and its own orientation of the contact, which takes the strain. The learned potential PET-MAD chose each cell's endings and arrangement. Our DFT code then relaxed all but the semiconductor's middle in r²SCAN (PAW, 480 eV). A barrier joins r²SCAN's Fermi level to the bulk's HSE06 band edges through the electrostatic potential in that middle, with spin–orbit coupling in the valence edge. It and the interface energy are means of the cell's two interfaces. The interface energy is against the bulk semiconductor and the strained contact, whose strain energy is the learned potential's, at the chemical potentials given, which are in the middle of any range that is left free, and against the pure element for any added atoms. That with no reservoir has each cell at the potentials that favour it least, of those that the two crystals allow. A relaxation has settled once its forces are under 0.12 eV/Å and the next step promises under 0.03 eV, or once they are under 0.35 eV/Å and two steps have gained under 0.03 eV.", "check_against_measurements": {"summary": "This method failed its comparison with measurements on such contacts. Against 47 published barriers of cleanly laid contacts on III–V crystals, nearly all pure metals and two on an antimony-covered face, it was 0.30 eV off (root mean square), and 0.19 eV too low on average. The difference between two contacts on one crystal was 0.22 eV off, which is worse than the 0.17 eV of predicting none, though the difference between two semiconductors under one metal did beat that. These compounds, the ordered alloys and interface energies are unchecked. So these values are this method's, and aren't known to be a real contact's.", "properties": {}}, "notes": ["arsenic's chemical potential is against its layers as r²SCAN relaxed them, which lie much further apart than in grey arsenic", "every interface is clean and at 0 K; the search lets the outer 3 to 4 Å of each crystal mix, which for a reactive metal can take up most or all of the contact, as that may be only 11 Å thick", "the search is short and can miss the lowest arrangement, and the barriers have no image lowering or band bending", "the k-mesh is shifted to leave out the zone's centre, so states at a band's very edge aren't sampled; a negative barrier means that the Fermi level lies in the band, and its size is rough", "VASP supplied the band edges' small steps from the k-mesh to the true extrema, and the spin–orbit shift"], "electron_barrier_eV": 0.7, "hole_barrier_eV": 1.29, "hse06_band_gap_eV": 1.99, "interface_energy_J_per_m2": 0.34, "interface_energy_with_no_reservoir_J_per_m2": 1.27, "values_are": "means over the cells", "cells_without_a_result": 0, "barrier_standard_error_eV": 0.1, "barrier_standard_error_is": "from the 0.14 eV by which such a contact's cells usually scatter", "chemical_potentials_against_the_elements_eV": {"Al": -0.63, "As": -0.63, "Ti": -0.82, "C": -1.24}, "cells": [{"contact_face": "(0001)", "contact_strains_percent": [6.8, 2.8], "area_angstrom2": 80.6, "formula": "C36Al49As45Ti54", "electron_barrier_eV": 0.67, "hole_barrier_eV": 1.33, "interface_energy_J_per_m2": 0.2, "k_mesh": [6, 2, 1], "largest_force_eV_per_angstrom": 0.07, "relaxation_settled": true, "thickest_mixed_layer_angstrom": 0.0, "contact_atoms": 99, "contact_atoms_over_3.6_angstrom_from_the_semiconductors": 67, "structure_from_the_learned_potential": {"lattice_angstrom": [[4.014, 4.014, 0.0], [-12.041, 8.028, 0.0], [-5.622, 1.599, 40.374]], "species": ["Ti", "Ti", "Ti", "Ti", "Ti", "Ti", "Ti", "Ti", "Ti", "C", "C", "C", "C", "C", "C", "C", "C", "C", "Ti", "Ti", "Ti", "Ti", "Ti", "Ti", "Ti", "Ti", "Ti", "As", "As", "As", "As", "As", "Al", "Al", "Al", "Al", "Al", "As", "As", "As", "As", "As", "Al", "Al", "Al", "Al", "Al", "As", "As", "As", "As", "As", "Al", "Al", "Al", "Al", "Al", "As", "As", "As", "As", "As", "Al", "Al", "Al", "Al", "Al", "As", "As", "As", "As", "As", "Al", "Al", "Al", "Al", "Al", "As", "As", "As", "As", "As", "Al", "Al", "Al", "Al", "Al", "As", "As", "As", "As", "As", "Al", "Al", "Al", "Al", "Al", "As", "As", "As", "As", "As", "Al", "Al", "Al", "Al", "Al", "As", "As", "As", "As", "As", "Ti", "Ti", "Ti", "Ti", "Ti", "Ti", "Ti", "Ti", "Ti", "C", "C", "C", "C", "C", "C", "C", "C", "C", "Ti", "Ti", "Ti", "Ti", "Ti", "Ti", "Ti", "Ti", "Ti", "C", "C", "C", "C", "C", "C", "C", "C", "C", "Ti", "Ti", "Ti", "Ti", "Ti", "Ti", "Ti", "Ti", "Ti", "Al", "Al", "Al", "Al", "Al", "Al", "Al", "Al", "Al", "Ti", "Ti", "Ti", "Ti", "Ti", "Ti", "Ti", "Ti", "Ti", "C", "C", "C", "C", "C", "C", "C", "C", "C"], "cartesian_positions_angstrom": [[1.069, 1.424, -15.663], [-8.763, 7.234, -15.66], [1.966, 4.564, -15.66], [-0.281, 6.786, -15.649], [-7.846, 10.36, -15.657], [-1.176, 3.68, -15.652], [-6.501, 4.995, -15.647], [-5.62, 8.14, -15.65], [-3.397, 5.896, -15.638], [-4.29, 9.483, -14.439], [-0.708, 1.879, -14.429], [0.166, 5.022, -14.392], [-7.395, 8.578, -14.36], [-5.17, 6.334, -14.351], [2.401, 2.779, -14.344], [-2.924, 4.099, -14.31], [-2.064, 7.246, -14.296], [-10.515, 7.679, -14.296], [-6.989, 6.761, -13.432], [0.577, 3.213, -13.432], [-2.494, 2.281, -13.378], [-9.13, 9.059, -13.379], [-3.875, 7.717, -13.344], [-1.59, 5.5, -13.325], [3.768, 4.113, -13.333], [-6.058, 9.914, -13.315], [-4.652, 4.542, -13.313], [-7.986, 10.221, -11.394], [-8.092, 5.769, -11.379], [-0.063, 6.321, -11.361], [-0.03, 1.882, -11.368], [-3.9, 6.053, -11.358], [-6.008, 5.987, -10.002], [-10.035, 10.037, -9.973], [-2.027, 2.027, -9.943], [-6.033, 10.011, -9.91], [-1.992, 6.034, -9.859], [1.982, 4.019, -8.554], [-6.05, 7.985, -8.55], [-10.009, 8.032, -8.545], [-1.983, 4.008, -8.501], [-6.022, 4.042, -8.5], [0.0, 0.004, -7.133], [-4.037, 8.03, -7.11], [-8.031, 8.019, -7.092], [-4.007, 4.025, -7.09], [0.014, 4.007, -7.08], [0.002, 1.993, -5.687], [-8.034, 6.014, -5.683], [-8.026, 10.042, -5.698], [0.002, 6.024, -5.684], [-4.012, 6.03, -5.684], [-6.021, 10.034, -4.257], [-2.007, 6.021, -4.257], [-6.021, 6.021, -4.257], [-10.034, 10.034, -4.257], [-2.007, 2.007, -4.257], [-10.034, 8.028, -2.838], [-2.007, 8.028, -2.838], [-6.021, 8.028, -2.838], [2.007, 4.014, -2.838], [-2.007, 4.014, -2.838], [-4.014, 8.028, -1.419], [0.0, 4.014, -1.419], [-4.014, 4.014, -1.419], [-8.028, 8.028, -1.419], [4.014, 4.014, -1.419], [-8.028, 6.021, 0.0], [0.0, 6.021, 0.0], [-4.014, 6.021, 0.0], [-8.028, 10.034, 0.0], [0.0, 2.007, 0.0], [-2.007, 6.021, 1.419], [2.007, 2.007, 1.419], [-2.007, 2.007, 1.419], [-6.021, 6.021, 1.419], [-6.021, 10.034, 1.419], [-2.007, 8.028, 2.838], [2.007, 4.014, 2.838], [-2.007, 4.014, 2.838], [-6.021, 8.028, 2.838], [-10.034, 8.028, 2.838], [0.0, 4.014, 4.257], [-8.028, 8.028, 4.257], [4.014, 4.014, 4.257], [-4.014, 4.014, 4.257], [-4.014, 8.028, 4.257], [-0.012, 6.022, 5.687], [-8.016, 10.035, 5.685], [0.004, 2.008, 5.683], [-4.005, 6.022, 5.698], [-8.035, 6.014, 5.682], [-2.013, 2.017, 7.08], [-6.031, 6.02, 7.09], [-10.024, 10.039, 7.089], [-6.017, 10.011, 7.111], [-2.002, 6.02, 7.132], [-10.003, 8.024, 8.5], [2.001, 4.033, 8.503], [-6.016, 4.04, 8.538], [-1.996, 3.987, 8.551], [-6.059, 7.998, 8.553], [-12.024, 8.041, 9.856], [-4.03, 8.012, 9.91], [-4.01, 4.02, 9.958], [0.022, 4.0, 9.949], [-8.059, 8.04, 10.001], [0.308, 1.938, 11.358], [-0.108, 6.009, 11.362], [-7.982, 10.149, 11.358], [-8.276, 5.954, 11.378], [-3.804, 6.054, 11.391], [-4.112, 7.956, 13.311], [-9.482, 9.362, 13.308], [-0.496, 0.375, 13.314], [-1.881, 5.744, 13.324], [-6.306, 10.139, 13.336], [-4.961, 4.883, 13.37], [0.294, 3.482, 13.386], [-2.781, 2.545, 13.428], [-7.264, 7.021, 13.431], [-2.327, 7.511, 14.29], [-10.79, 7.935, 14.288], [2.119, 3.058, 14.31], [-3.213, 4.37, 14.334], [-7.69, 8.84, 14.345], [-5.442, 6.615, 14.357], [-0.973, 2.131, 14.394], [-0.104, 5.274, 14.424], [-8.555, 5.706, 14.438], [-8.128, 10.614, 15.632], [-5.883, 8.393, 15.642], [-9.03, 7.51, 15.639], [1.7, 4.807, 15.646], [-3.664, 6.166, 15.649], [0.79, 1.685, 15.646], [-0.557, 7.053, 15.655], [-6.787, 5.248, 15.653], [-1.433, 3.938, 15.655], [3.471, 4.362, 16.899], [-9.468, 9.276, 16.894], [-2.779, 2.585, 16.91], [0.347, 3.471, 16.909], [-5.006, 4.816, 16.903], [-1.888, 5.711, 16.907], [-7.238, 7.046, 16.906], [-4.113, 7.934, 16.909], [-6.351, 10.169, 16.898], [2.129, 3.026, 17.923], [-10.805, 7.932, 17.922], [-0.098, 5.259, 17.93], [-0.993, 2.136, 17.927], [-2.331, 7.49, 17.934], [-3.224, 4.366, 17.928], [-4.563, 9.725, 17.925], [-5.457, 6.599, 17.926], [-7.683, 8.826, 17.92], [1.693, 4.814, 20.184], [0.799, 1.694, 20.185], [-0.542, 7.05, 20.185], [-1.435, 3.924, 20.184], [-6.792, 5.272, 20.186], [-3.668, 6.158, 20.186], [-9.02, 7.496, 20.185], [-5.899, 8.391, 20.185], [-8.123, 10.612, 20.186], [2.135, 3.03, 22.442], [-10.804, 7.938, 22.447], [-0.099, 5.262, 22.434], [-0.991, 2.136, 22.441], [-2.331, 7.496, 22.437], [-3.224, 4.37, 22.44], [-4.563, 9.723, 22.446], [-5.454, 6.6, 22.441], [-7.685, 8.829, 22.448], [3.469, 4.368, 23.463], [-9.463, 9.269, 23.471], [-2.775, 2.586, 23.466], [0.343, 3.479, 23.459], [-5.006, 4.814, 23.46], [-1.88, 5.704, 23.462], [-7.242, 7.05, 23.472], [-4.12, 7.94, 23.461], [-6.342, 10.166, 23.477]]}, "structure_relaxed_in_r2scan": {"lattice_angstrom": [[4.014, 4.014, 0.0], [-12.041, 8.028, 0.0], [-5.637, 1.608, 40.355]], "species": ["Ti", "Ti", "Ti", "Ti", "Ti", "Ti", "Ti", "Ti", "Ti", "C", "C", "C", "C", "C", "C", "C", "C", "C", "Ti", "Ti", "Ti", "Ti", "Ti", "Ti", "Ti", "Ti", "Ti", "As", "As", "As", "As", "As", "Al", "Al", "Al", "Al", "Al", "As", "As", "As", "As", "As", "Al", "Al", "Al", "Al", "Al", "As", "As", "As", "As", "As", "Al", "Al", "Al", "Al", "Al", "As", "As", "As", "As", "As", "Al", "Al", "Al", "Al", "Al", "As", "As", "As", "As", "As", "Al", "Al", "Al", "Al", "Al", "As", "As", "As", "As", "As", "Al", "Al", "Al", "Al", "Al", "As", "As", "As", "As", "As", "Al", "Al", "Al", "Al", "Al", "As", "As", "As", "As", "As", "Al", "Al", "Al", "Al", "Al", "As", "As", "As", "As", "As", "Ti", "Ti", "Ti", "Ti", "Ti", "Ti", "Ti", "Ti", "Ti", "C", "C", "C", "C", "C", "C", "C", "C", "C", "Ti", "Ti", "Ti", "Ti", "Ti", "Ti", "Ti", "Ti", "Ti", "C", "C", "C", "C", "C", "C", "C", "C", "C", "Ti", "Ti", "Ti", "Ti", "Ti", "Ti", "Ti", "Ti", "Ti", "Al", "Al", "Al", "Al", "Al", "Al", "Al", "Al", "Al", "Ti", "Ti", "Ti", "Ti", "Ti", "Ti", "Ti", "Ti", "Ti", "C", "C", "C", "C", "C", "C", "C", "C", "C"], "cartesian_positions_angstrom": [[1.08, 1.418, -15.638], [-8.742, 7.226, -15.648], [1.985, 4.561, -15.636], [-0.26, 6.79, -15.635], [-7.836, 10.357, -15.638], [-1.154, 3.674, -15.64], [-6.491, 4.986, -15.629], [-5.602, 8.136, -15.637], [-3.377, 5.889, -15.622], [-4.27, 9.482, -14.436], [-0.685, 1.886, -14.417], [0.19, 5.019, -14.392], [-7.39, 8.566, -14.356], [-5.152, 6.332, -14.356], [2.414, 2.762, -14.334], [-2.917, 4.093, -14.296], [-2.052, 7.232, -14.286], [-10.51, 7.667, -14.29], [-6.974, 6.75, -13.428], [0.592, 3.214, -13.421], [-2.465, 2.273, -13.366], [-9.117, 9.042, -13.364], [-3.874, 7.698, -13.344], [-1.564, 5.486, -13.339], [3.77, 4.098, -13.331], [-6.042, 9.891, -13.339], [-4.648, 4.542, -13.319], [-8.001, 10.234, -11.381], [-8.101, 5.8, -11.37], [-0.076, 6.299, -11.354], [-0.054, 1.902, -11.357], [-3.94, 6.056, -11.339], [-6.023, 5.997, -9.987], [-10.05, 10.048, -9.972], [-2.053, 2.023, -9.954], [-6.045, 10.017, -9.914], [-2.01, 6.035, -9.87], [1.972, 4.022, -8.541], [-6.053, 7.996, -8.533], [-10.019, 8.038, -8.537], [-1.994, 4.005, -8.502], [-6.028, 4.04, -8.492], [-0.008, 0.006, -7.135], [-4.037, 8.034, -7.107], [-8.037, 8.024, -7.091], [-4.011, 4.023, -7.091], [0.002, 4.006, -7.082], [0.0, 1.993, -5.677], [-8.036, 6.019, -5.673], [-8.028, 10.045, -5.689], [0.0, 6.023, -5.675], [-4.014, 6.03, -5.675], [-6.021, 10.034, -4.257], [-2.007, 6.021, -4.257], [-6.021, 6.021, -4.257], [-10.034, 10.034, -4.257], [-2.007, 2.007, -4.257], [-10.034, 8.028, -2.838], [-2.007, 8.028, -2.838], [-6.021, 8.028, -2.838], [2.007, 4.014, -2.838], [-2.007, 4.014, -2.838], [-4.014, 8.028, -1.419], [0.0, 4.014, -1.419], [-4.014, 4.014, -1.419], [-8.028, 8.028, -1.419], [4.014, 4.014, -1.419], [-8.028, 6.021, 0.0], [0.0, 6.021, 0.0], [-4.014, 6.021, 0.0], [-8.028, 10.034, 0.0], [0.0, 2.007, 0.0], [-2.007, 6.021, 1.419], [2.007, 2.007, 1.419], [-2.007, 2.007, 1.419], [-6.021, 6.021, 1.419], [-6.021, 10.034, 1.419], [-2.007, 8.028, 2.838], [2.007, 4.014, 2.838], [-2.007, 4.014, 2.838], [-6.021, 8.028, 2.838], [-10.034, 8.028, 2.838], [0.0, 4.014, 4.257], [-8.028, 8.028, 4.257], [4.014, 4.014, 4.257], [-4.014, 4.014, 4.257], [-4.014, 8.028, 4.257], [-0.01, 6.021, 5.678], [-8.017, 10.034, 5.676], [0.004, 2.006, 5.675], [-4.003, 6.02, 5.688], [-8.03, 6.012, 5.672], [-2.012, 2.006, 7.084], [-6.025, 6.01, 7.09], [-10.025, 10.034, 7.093], [-6.013, 10.008, 7.109], [-1.999, 6.012, 7.133], [-10.005, 8.017, 8.493], [1.998, 4.023, 8.505], [-6.011, 4.028, 8.534], [-1.993, 3.98, 8.54], [-6.049, 7.99, 8.535], [-12.024, 8.015, 9.869], [-4.028, 7.998, 9.918], [-3.999, 3.999, 9.963], [0.017, 3.967, 9.963], [-8.047, 8.019, 9.99], [0.268, 1.919, 11.354], [-0.097, 5.977, 11.355], [-7.983, 10.102, 11.344], [-8.251, 5.94, 11.371], [-3.807, 6.037, 11.382], [-4.128, 7.966, 13.339], [-9.475, 9.36, 13.324], [-0.507, 0.4, 13.343], [-1.892, 5.74, 13.332], [-6.323, 10.134, 13.344], [-4.971, 4.887, 13.365], [0.3, 3.512, 13.373], [-2.772, 2.552, 13.419], [-7.262, 7.028, 13.43], [-2.338, 7.511, 14.292], [-10.801, 7.941, 14.287], [2.116, 3.06, 14.304], [-3.227, 4.377, 14.33], [-7.688, 8.852, 14.354], [-5.45, 6.615, 14.361], [-0.969, 2.155, 14.4], [-0.092, 5.294, 14.414], [-8.551, 5.723, 14.437], [-8.13, 10.626, 15.627], [-5.882, 8.402, 15.638], [-9.031, 7.515, 15.631], [1.697, 4.822, 15.644], [-3.659, 6.17, 15.639], [0.8, 1.704, 15.639], [-0.556, 7.057, 15.641], [-6.792, 5.262, 15.648], [-1.43, 3.948, 15.639], [3.464, 4.369, 16.903], [-9.473, 9.279, 16.896], [-2.78, 2.592, 16.922], [0.346, 3.48, 16.919], [-5.013, 4.816, 16.909], [-1.892, 5.713, 16.908], [-7.241, 7.052, 16.924], [-4.119, 7.938, 16.915], [-6.354, 10.174, 16.906], [2.133, 3.029, 17.937], [-10.812, 7.942, 17.932], [-0.106, 5.265, 17.935], [-0.992, 2.14, 17.934], [-2.334, 7.494, 17.941], [-3.23, 4.376, 17.934], [-4.57, 9.725, 17.935], [-5.453, 6.599, 17.937], [-7.69, 8.837, 17.927], [1.695, 4.832, 20.176], [0.818, 1.699, 20.181], [-0.53, 7.063, 20.18], [-1.431, 3.947, 20.176], [-6.774, 5.275, 20.181], [-3.65, 6.165, 20.183], [-9.017, 7.521, 20.178], [-5.894, 8.411, 20.177], [-8.098, 10.619, 20.182], [2.127, 3.028, 22.422], [-10.803, 7.934, 22.432], [-0.105, 5.263, 22.416], [-0.999, 2.144, 22.419], [-2.334, 7.492, 22.424], [-3.224, 4.367, 22.424], [-4.569, 9.73, 22.422], [-5.458, 6.605, 22.424], [-7.683, 8.826, 22.426], [3.466, 4.371, 23.434], [-9.466, 9.273, 23.45], [-2.783, 2.585, 23.447], [0.338, 3.479, 23.443], [-5.007, 4.819, 23.436], [-1.887, 5.707, 23.449], [-7.244, 7.048, 23.456], [-4.121, 7.943, 23.44], [-6.348, 10.166, 23.462]]}}, {"contact_face": "(0001)", "contact_strains_percent": [2.8, -4.0], "area_angstrom2": 96.7, "formula": "C48Al60As55Ti72", "electron_barrier_eV": 0.74, "hole_barrier_eV": 1.26, "interface_energy_J_per_m2": 0.49, "rough_electron_barriers_at_the_semiconductors_upper_and_lower_faces_from_the_field_in_its_middle_eV": [0.68, 0.79], "k_mesh": [4, 4, 1], "largest_force_eV_per_angstrom": 0.058, "relaxation_settled": true, "thickest_mixed_layer_angstrom": 0.0, "contact_atoms": 132, "contact_atoms_over_3.6_angstrom_from_the_semiconductors": 87, "structure_from_the_learned_potential": {"lattice_angstrom": [[4.014, 8.028, 0.0], [-8.028, 8.028, 0.0], [-0.4, 1.192, 40.903]], "species": ["Ti", "Ti", "Ti", "Ti", "Ti", "Ti", "Ti", "Ti", "Ti", "Ti", "Ti", "Ti", "C", "C", "C", "C", "C", "C", "C", "C", "C", "C", "C", "C", "Ti", "Ti", "Ti", "Ti", "Ti", "Ti", "Ti", "Ti", "Ti", "Ti", "Ti", "Ti", "As", "As", "As", "As", "As", "As", "Al", "Al", "Al", "Al", "Al", "Al", "As", "As", "As", "As", "As", "As", "Al", "Al", "Al", "Al", "Al", "Al", "As", "As", "As", "As", "As", "As", "Al", "Al", "Al", "Al", "Al", "Al", "As", "As", "As", "As", "As", "As", "Al", "Al", "Al", "Al", "Al", "Al", "As", "As", "As", "As", "As", "As", "Al", "Al", "Al", "Al", "Al", "Al", "As", "As", "As", "As", "As", "As", "Al", "Al", "Al", "Al", "Al", "Al", "As", "As", "As", "As", "As", "As", "Al", "Al", "Al", "Al", "Al", "Al", "As", "As", "As", "As", "As", "As", "Al", "Al", "Al", "Al", "Al", "Al", "As", "As", "As", "As", "As", "As", "As", "Ti", "Ti", "Ti", "Ti", "Ti", "Ti", "Ti", "Ti", "Ti", "Ti", "Ti", "Ti", "C", "C", "C", "C", "C", "C", "C", "C", "C", "C", "C", "C", "Ti", "Ti", "Ti", "Ti", "Ti", "Ti", "Ti", "Ti", "Ti", "Ti", "Ti", "Ti", "C", "C", "C", "C", "C", "C", "C", "C", "C", "C", "C", "C", "Ti", "Ti", "Ti", "Ti", "Ti", "Ti", "Ti", "Ti", "Ti", "Ti", "Ti", "Ti", "Al", "Al", "Al", "Al", "Al", "Al", "Al", "Al", "Al", "Al", "Al", "Al", "Ti", "Ti", "Ti", "Ti", "Ti", "Ti", "Ti", "Ti", "Ti", "Ti", "Ti", "Ti", "C", "C", "C", "C", "C", "C", "C", "C", "C", "C", "C", "C"], "cartesian_positions_angstrom": [[-3.458, 3.884, -15.74], [-2.464, 11.947, -15.733], [-2.128, 6.585, -15.724], [-5.484, 11.942, -15.716], [-3.8, 9.251, -15.716], [-0.468, 3.881, -15.72], [0.874, 6.578, -15.711], [-5.137, 6.591, -15.715], [-0.797, 9.242, -15.712], [-6.803, 9.237, -15.702], [-4.136, 14.608, -15.699], [2.212, 9.241, -15.698], [-2.009, 4.72, -14.451], [-0.992, 12.836, -14.451], [0.67, 10.136, -14.431], [-0.34, 2.1, -14.425], [-4.03, 12.868, -14.416], [0.973, 4.781, -14.411], [-3.663, 7.498, -14.386], [-2.337, 10.155, -14.382], [-5.356, 10.14, -14.376], [-0.698, 7.484, -14.37], [2.328, 7.461, -14.356], [-6.671, 7.473, -14.35], [-3.896, 11.091, -13.405], [-3.503, 5.685, -13.401], [-0.838, 11.082, -13.389], [-0.603, 5.676, -13.372], [1.084, 3.009, -13.362], [-2.522, 13.738, -13.313], [2.408, 5.712, -13.297], [0.758, 8.339, -13.289], [-0.193, 0.307, -13.291], [-2.24, 8.419, -13.277], [-1.892, 2.977, -13.265], [-5.154, 8.342, -13.259], [-4.595, 6.257, -11.358], [0.49, 6.402, -11.349], [0.066, 9.973, -11.323], [-4.048, 14.301, -11.323], [-0.039, 2.019, -11.303], [-3.957, 9.764, -11.295], [-2.014, 5.902, -10.579], [-6.018, 9.988, -9.92], [-1.957, 9.957, -9.879], [2.026, 10.012, -9.828], [2.164, 6.079, -9.713], [-2.234, 14.086, -9.694], [-1.981, 7.828, -8.708], [-2.027, 4.138, -8.7], [-5.982, 12.004, -8.503], [-2.044, 11.988, -8.489], [-6.07, 8.081, -8.386], [2.05, 8.073, -8.361], [-0.045, 4.072, -7.179], [-3.936, 7.975, -7.165], [-3.981, 4.037, -7.149], [-0.068, 7.995, -7.129], [-4.016, 11.986, -7.029], [0.004, 0.056, -6.944], [-0.011, 2.106, -5.66], [-0.005, 6.021, -5.685], [-0.008, 10.034, -5.73], [-4.007, 6.011, -5.692], [-3.999, 9.962, -5.68], [-4.012, 14.03, -5.656], [-2.007, 14.048, -4.257], [-6.021, 10.034, -4.257], [2.007, 6.021, -4.257], [-2.007, 2.007, -4.257], [-2.007, 6.021, -4.257], [-2.007, 10.034, -4.257], [-6.021, 8.028, -2.838], [2.007, 4.014, -2.838], [2.007, 8.028, -2.838], [-2.007, 4.014, -2.838], [-2.007, 8.028, -2.838], [-2.007, 12.041, -2.838], [-4.014, 4.014, -1.419], [-4.014, 8.028, -1.419], [-4.014, 12.041, -1.419], [0.0, 0.0, -1.419], [0.0, 4.014, -1.419], [0.0, 8.028, -1.419], [-4.014, 6.021, 0.0], [-4.014, 10.034, 0.0], [-4.014, 14.048, 0.0], [0.0, 2.007, 0.0], [0.0, 6.021, 0.0], [0.0, 10.034, 0.0], [2.007, 10.034, 1.419], [-2.007, 6.021, 1.419], [-2.007, 10.034, 1.419], [-6.021, 6.021, 1.419], [-6.021, 10.034, 1.419], [2.007, 6.021, 1.419], [-2.007, 4.014, 2.838], [-2.007, 8.028, 2.838], [-2.007, 12.041, 2.838], [-6.021, 8.028, 2.838], [2.007, 4.014, 2.838], [2.007, 8.028, 2.838], [0.0, 0.0, 4.257], [0.0, 4.014, 4.257], [0.0, 8.028, 4.257], [-4.014, 4.014, 4.257], [-4.014, 8.028, 4.257], [-4.014, 12.041, 4.257], [0.011, 1.991, 5.695], [0.01, 6.037, 5.686], [-0.01, 10.024, 5.706], [-4.02, 6.019, 5.666], [-4.008, 10.022, 5.685], [-4.022, 14.067, 5.682], [-2.016, 6.015, 7.063], [-2.008, 14.034, 7.074], [2.014, 10.018, 7.104], [-6.002, 10.01, 7.107], [2.011, 6.106, 7.111], [-2.027, 10.003, 7.131], [-5.972, 12.083, 8.434], [-1.957, 4.02, 8.472], [-1.991, 12.048, 8.498], [-5.999, 7.975, 8.556], [-2.061, 7.959, 8.568], [1.975, 8.084, 8.652], [0.092, 4.054, 9.861], [-4.015, 12.104, 9.877], [0.048, 11.884, 9.892], [-7.976, 8.058, 9.993], [-4.038, 7.94, 10.048], [-0.105, 8.022, 10.046], [0.629, 2.115, 11.336], [-4.147, 10.11, 11.352], [-0.912, 10.053, 11.363], [-3.966, 5.743, 11.396], [-4.148, 14.061, 11.395], [0.131, 5.956, 11.418], [-2.168, 2.394, 11.495], [-4.274, 12.231, 13.365], [-2.289, 4.259, 13.38], [2.058, 6.803, 13.379], [-1.219, 12.247, 13.374], [0.69, 4.204, 13.393], [-5.673, 9.597, 13.418], [-2.603, 9.597, 13.432], [-2.956, 14.896, 13.481], [-0.672, 1.545, 13.485], [0.418, 9.567, 13.509], [-0.932, 6.899, 13.51], [-3.946, 6.906, 13.53], [-2.732, 11.358, 14.448], [-5.763, 11.352, 14.447], [0.276, 11.37, 14.495], [-0.748, 3.326, 14.501], [-7.112, 8.653, 14.512], [-5.411, 5.974, 14.512], [-4.098, 8.704, 14.515], [1.934, 8.598, 14.533], [-4.409, 13.993, 14.528], [-2.404, 6.007, 14.536], [0.6, 5.971, 14.545], [-1.077, 8.671, 14.554], [2.152, 5.077, 15.802], [-4.202, 10.46, 15.801], [-2.856, 13.101, 15.808], [3.483, 7.753, 15.82], [0.815, 2.425, 15.817], [-1.19, 10.465, 15.824], [-0.859, 5.082, 15.828], [-3.863, 5.088, 15.834], [-5.543, 7.783, 15.832], [-2.193, 2.43, 15.838], [0.49, 7.755, 15.846], [-2.53, 7.79, 15.849], [-2.646, 9.561, 17.124], [-0.973, 6.872, 17.142], [0.7, 4.194, 17.126], [-5.655, 9.556, 17.114], [-3.985, 6.879, 17.133], [-2.311, 4.196, 17.134], [-0.636, 1.522, 17.123], [-2.978, 14.897, 17.124], [-1.306, 12.228, 17.128], [0.367, 9.552, 17.132], [2.04, 6.863, 17.133], [-4.317, 12.224, 17.117], [-2.775, 11.329, 18.205], [-1.099, 8.654, 18.213], [0.572, 5.967, 18.214], [-5.782, 11.325, 18.201], [-4.112, 8.658, 18.208], [-2.441, 5.975, 18.215], [-0.763, 3.294, 18.211], [-7.12, 8.65, 18.202], [-5.45, 5.976, 18.208], [0.238, 11.324, 18.215], [1.914, 8.648, 18.209], [-4.443, 13.996, 18.205], [-4.24, 10.432, 20.505], [-2.565, 7.757, 20.508], [-0.889, 5.072, 20.51], [0.785, 2.398, 20.506], [-5.578, 7.759, 20.506], [-3.904, 5.077, 20.508], [-2.226, 2.395, 20.509], [3.458, 7.754, 20.508], [-2.902, 13.107, 20.507], [-1.231, 10.428, 20.507], [0.45, 7.752, 20.51], [2.12, 5.076, 20.508], [-2.777, 11.325, 22.805], [-1.101, 8.647, 22.804], [0.573, 5.971, 22.808], [-5.781, 11.327, 22.81], [-4.11, 8.65, 22.801], [-2.435, 5.972, 22.801], [-0.761, 3.289, 22.805], [-7.12, 8.651, 22.809], [-5.447, 5.976, 22.8], [0.235, 11.317, 22.799], [1.911, 8.648, 22.813], [-4.446, 14.005, 22.806], [-2.648, 9.548, 23.887], [-0.972, 6.87, 23.885], [0.701, 4.189, 23.886], [-5.654, 9.551, 23.89], [-3.981, 6.874, 23.878], [-2.309, 4.182, 23.871], [-0.637, 1.517, 23.894], [-2.979, 14.906, 23.887], [-1.311, 12.219, 23.875], [0.362, 9.542, 23.889], [2.036, 6.875, 23.895], [-4.32, 12.228, 23.889]]}, "structure_relaxed_in_r2scan": {"lattice_angstrom": [[4.014, 8.028, 0.0], [-8.028, 8.028, 0.0], [-0.388, 1.206, 40.828]], "species": ["Ti", "Ti", "Ti", "Ti", "Ti", "Ti", "Ti", "Ti", "Ti", "Ti", "Ti", "Ti", "C", "C", "C", "C", "C", "C", "C", "C", "C", "C", "C", "C", "Ti", "Ti", "Ti", "Ti", "Ti", "Ti", "Ti", "Ti", "Ti", "Ti", "Ti", "Ti", "As", "As", "As", "As", "As", "As", "Al", "Al", "Al", "Al", "Al", "Al", "As", "As", "As", "As", "As", "As", "Al", "Al", "Al", "Al", "Al", "Al", "As", "As", "As", "As", "As", "As", "Al", "Al", "Al", "Al", "Al", "Al", "As", "As", "As", "As", "As", "As", "Al", "Al", "Al", "Al", "Al", "Al", "As", "As", "As", "As", "As", "As", "Al", "Al", "Al", "Al", "Al", "Al", "As", "As", "As", "As", "As", "As", "Al", "Al", "Al", "Al", "Al", "Al", "As", "As", "As", "As", "As", "As", "Al", "Al", "Al", "Al", "Al", "Al", "As", "As", "As", "As", "As", "As", "Al", "Al", "Al", "Al", "Al", "Al", "As", "As", "As", "As", "As", "As", "As", "Ti", "Ti", "Ti", "Ti", "Ti", "Ti", "Ti", "Ti", "Ti", "Ti", "Ti", "Ti", "C", "C", "C", "C", "C", "C", "C", "C", "C", "C", "C", "C", "Ti", "Ti", "Ti", "Ti", "Ti", "Ti", "Ti", "Ti", "Ti", "Ti", "Ti", "Ti", "C", "C", "C", "C", "C", "C", "C", "C", "C", "C", "C", "C", "Ti", "Ti", "Ti", "Ti", "Ti", "Ti", "Ti", "Ti", "Ti", "Ti", "Ti", "Ti", "Al", "Al", "Al", "Al", "Al", "Al", "Al", "Al", "Al", "Al", "Al", "Al", "Ti", "Ti", "Ti", "Ti", "Ti", "Ti", "Ti", "Ti", "Ti", "Ti", "Ti", "Ti", "C", "C", "C", "C", "C", "C", "C", "C", "C", "C", "C", "C"], "cartesian_positions_angstrom": [[-3.472, 3.886, -15.716], [-2.474, 11.943, -15.702], [-2.137, 6.57, -15.71], [-5.484, 11.93, -15.692], [-3.81, 9.248, -15.684], [-0.473, 3.881, -15.701], [0.865, 6.567, -15.69], [-5.133, 6.576, -15.691], [-0.801, 9.236, -15.691], [-6.813, 9.232, -15.678], [-4.141, 14.596, -15.675], [2.209, 9.232, -15.686], [-2.014, 4.716, -14.444], [-0.994, 12.823, -14.427], [0.65, 10.138, -14.424], [-0.352, 2.099, -14.417], [-4.031, 12.86, -14.411], [0.958, 4.78, -14.396], [-3.677, 7.472, -14.383], [-2.36, 10.136, -14.347], [-5.363, 10.142, -14.361], [-0.698, 7.468, -14.37], [2.316, 7.44, -14.36], [-6.692, 7.465, -14.328], [-3.921, 11.096, -13.361], [-3.505, 5.66, -13.374], [-0.858, 11.064, -13.363], [-0.614, 5.665, -13.353], [1.073, 3.008, -13.352], [-2.529, 13.725, -13.31], [2.409, 5.696, -13.301], [0.759, 8.347, -13.304], [-0.228, 0.309, -13.292], [-2.256, 8.384, -13.276], [-1.91, 2.976, -13.29], [-5.169, 8.342, -13.267], [-4.599, 6.353, -11.361], [0.451, 6.477, -11.344], [0.105, 9.987, -11.314], [-4.072, 14.208, -11.31], [0.005, 1.989, -11.289], [-3.932, 9.75, -11.277], [-2.037, 5.822, -10.661], [-5.98, 10.014, -9.92], [-1.94, 9.965, -9.883], [2.056, 9.983, -9.824], [2.132, 6.072, -9.724], [-2.237, 14.097, -9.704], [-1.975, 7.818, -8.717], [-2.018, 4.119, -8.695], [-5.992, 12.013, -8.485], [-2.031, 11.996, -8.486], [-6.064, 8.091, -8.384], [2.05, 8.057, -8.349], [-0.053, 4.062, -7.166], [-3.924, 7.984, -7.172], [-3.97, 4.034, -7.147], [-0.077, 7.998, -7.132], [-4.008, 11.999, -7.036], [0.01, 0.055, -6.947], [-0.01, 2.1, -5.649], [-0.004, 6.021, -5.679], [-0.006, 10.036, -5.717], [-4.006, 6.016, -5.69], [-4.0, 9.972, -5.678], [-4.009, 14.032, -5.649], [-2.007, 14.048, -4.257], [-6.021, 10.034, -4.257], [2.007, 6.021, -4.257], [-2.007, 2.007, -4.257], [-2.007, 6.021, -4.257], [-2.007, 10.034, -4.257], [-6.021, 8.028, -2.838], [2.007, 4.014, -2.838], [2.007, 8.028, -2.838], [-2.007, 4.014, -2.838], [-2.007, 8.028, -2.838], [-2.007, 12.041, -2.838], [-4.014, 4.014, -1.419], [-4.014, 8.028, -1.419], [-4.014, 12.041, -1.419], [0.0, 0.0, -1.419], [0.0, 4.014, -1.419], [0.0, 8.028, -1.419], [-4.014, 6.021, 0.0], [-4.014, 10.034, 0.0], [-4.014, 14.048, 0.0], [0.0, 2.007, 0.0], [0.0, 6.021, 0.0], [0.0, 10.034, 0.0], [2.007, 10.034, 1.419], [-2.007, 6.021, 1.419], [-2.007, 10.034, 1.419], [-6.021, 6.021, 1.419], [-6.021, 10.034, 1.419], [2.007, 6.021, 1.419], [-2.007, 4.014, 2.838], [-2.007, 8.028, 2.838], [-2.007, 12.041, 2.838], [-6.021, 8.028, 2.838], [2.007, 4.014, 2.838], [2.007, 8.028, 2.838], [0.0, 0.0, 4.257], [0.0, 4.014, 4.257], [0.0, 8.028, 4.257], [-4.014, 4.014, 4.257], [-4.014, 8.028, 4.257], [-4.014, 12.041, 4.257], [0.01, 1.988, 5.692], [0.007, 6.04, 5.686], [-0.014, 10.021, 5.702], [-4.021, 6.021, 5.664], [-4.014, 10.02, 5.679], [-4.019, 14.069, 5.684], [-2.021, 6.015, 7.078], [-2.003, 14.049, 7.092], [2.011, 10.004, 7.107], [-6.002, 9.997, 7.119], [2.011, 6.106, 7.122], [-2.036, 9.988, 7.133], [-5.977, 12.076, 8.432], [-1.957, 4.003, 8.465], [-1.985, 12.038, 8.481], [-5.994, 7.985, 8.59], [-2.103, 7.96, 8.585], [1.965, 8.078, 8.675], [0.093, 4.016, 9.874], [-4.008, 12.111, 9.873], [0.048, 11.853, 9.881], [-7.98, 8.067, 10.04], [-4.053, 7.911, 10.157], [-0.141, 7.975, 10.059], [0.688, 2.106, 11.342], [-4.087, 10.163, 11.365], [-0.879, 10.019, 11.348], [-3.98, 5.672, 11.394], [-4.138, 14.042, 11.387], [0.059, 5.905, 11.422], [-2.187, 2.358, 11.5], [-4.295, 12.258, 13.371], [-2.292, 4.26, 13.391], [2.059, 6.82, 13.414], [-1.225, 12.261, 13.393], [0.707, 4.222, 13.405], [-5.646, 9.571, 13.409], [-2.606, 9.575, 13.427], [-2.952, 14.907, 13.476], [-0.648, 1.534, 13.472], [0.419, 9.559, 13.51], [-0.942, 6.915, 13.513], [-3.948, 6.918, 13.498], [-2.74, 11.357, 14.433], [-5.761, 11.333, 14.446], [0.274, 11.364, 14.492], [-0.742, 3.324, 14.485], [-7.105, 8.656, 14.506], [-5.412, 5.986, 14.512], [-4.085, 8.698, 14.521], [1.941, 8.612, 14.527], [-4.411, 14.01, 14.535], [-2.408, 6.015, 14.527], [0.599, 5.986, 14.548], [-1.067, 8.676, 14.552], [2.157, 5.085, 15.801], [-4.198, 10.461, 15.784], [-2.858, 13.116, 15.799], [3.495, 7.765, 15.814], [0.822, 2.423, 15.799], [-1.182, 10.465, 15.81], [-0.854, 5.091, 15.819], [-3.858, 5.101, 15.818], [-5.534, 7.786, 15.818], [-2.189, 2.435, 15.823], [0.492, 7.768, 15.836], [-2.531, 7.797, 15.834], [-2.637, 9.568, 17.104], [-0.964, 6.882, 17.126], [0.709, 4.202, 17.102], [-5.648, 9.562, 17.094], [-3.975, 6.887, 17.113], [-2.302, 4.206, 17.106], [-0.628, 1.529, 17.102], [-2.97, 14.907, 17.107], [-1.3, 12.237, 17.099], [0.376, 9.562, 17.114], [2.047, 6.875, 17.114], [-4.309, 12.233, 17.092], [-2.766, 11.337, 18.18], [-1.089, 8.664, 18.196], [0.585, 5.973, 18.197], [-5.771, 11.333, 18.179], [-4.102, 8.666, 18.188], [-2.432, 5.979, 18.197], [-0.755, 3.304, 18.188], [-7.109, 8.66, 18.181], [-5.44, 5.983, 18.191], [0.246, 11.336, 18.192], [1.924, 8.658, 18.192], [-4.433, 14.004, 18.19], [-4.266, 10.424, 20.472], [-2.594, 7.747, 20.474], [-0.909, 5.058, 20.475], [0.765, 2.388, 20.472], [-5.602, 7.748, 20.474], [-3.927, 5.063, 20.474], [-2.253, 2.389, 20.473], [3.437, 7.741, 20.477], [-2.924, 13.096, 20.476], [-1.259, 10.423, 20.473], [0.432, 7.739, 20.479], [2.105, 5.062, 20.478], [-2.771, 11.333, 22.762], [-1.094, 8.657, 22.756], [0.583, 5.98, 22.762], [-5.771, 11.331, 22.764], [-4.106, 8.662, 22.757], [-2.429, 5.982, 22.746], [-0.751, 3.299, 22.756], [-7.109, 8.658, 22.767], [-5.439, 5.984, 22.751], [0.243, 11.325, 22.752], [1.92, 8.654, 22.765], [-4.436, 14.013, 22.764], [-2.639, 9.557, 23.846], [-0.967, 6.88, 23.834], [0.71, 4.201, 23.839], [-5.646, 9.561, 23.855], [-3.971, 6.884, 23.829], [-2.301, 4.193, 23.821], [-0.628, 1.526, 23.849], [-2.969, 14.914, 23.846], [-1.305, 12.232, 23.831], [0.371, 9.553, 23.842], [2.043, 6.883, 23.852], [-4.312, 12.24, 23.852]]}}], "notes_on_the_results": {"notes": ["the search could add or remove atoms at the chemical potentials given, as if from a reservoir, and the interface energy includes what that gained; had the two crystals been their only source, with pure elements left over, the same cells would give 1.27 J/m², or less if those elements reacted in turn"]}, "run_times": ["structure search with the learned potential PET-MAD, 3 runs (184 to 286 atoms): 805 to 1,640 s each on 16 vCPUs (AMD EPYC, Intel Xeon).", "r²SCAN relaxation in our DFT code, 2 runs (184 to 235 atoms): 170 to 567 s each on 16 vCPUs (AMD EPYC, Intel Xeon).", "r²SCAN single point in our DFT code (184 atoms): 1,567 s on 16 vCPUs (AMD EPYC).", "r²SCAN single point in our DFT code (235 atoms): 289 s on 60 vCPUs (AMD EPYC)."]}